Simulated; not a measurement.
{"formula": "AlPO4", "space_group": "P-1", "property": "effective masses", "method": {"name": "r²SCAN without spin–orbit coupling or phonons, as the bare bands' conductivity masses, averaged over each edge's carriers at 300 K", "program": "The DFT code and BoltzTraP2 26.3.1", "known_error": "We have no test on bands as narrow as its holes', whose masses depend strongly on the functional, and whose real carriers often hop as small polarons, while in our tests the electrons' masses of 12 semiconductors were 8% off HSE06's."}, "notes": ["A carrier's mass is the harmonic mean over directions.", "The distance to the next band is the least at one k-point, among the states within 0.1 eV of the edge.", "A density-of-states mass gives the effective density of states at 300 K, and can lie under the conductivity mass where a band isn't parabolic.", "The remaining notes are on the crystal's structure and ground state.", "The gap in r²SCAN is typically 20 to 30% too narrow, by our tests."], "caution": "The crystal's structure or ground state is in some doubt; see the notes after the results.", "values": {"electron_mass_mₑ": 0.67, "electron_masses_by_direction_mₑ": {"along a": 0.59, "at 4° from [01−1]": 0.69, "at 6° from [011]": 0.77}, "electron_density_of_states_mass_mₑ": 0.67, "effective_density_of_conduction_states_at_300_K_per_cm3": 1.4e+19, "conduction_bottom_at": "Γ", "distance_to_the_next_conduction_band_eV": 0.89, "hole_mass_mₑ": 13, "hole_masses_by_direction_mₑ": {"at 2° from a": 5.9, "at 18° from b": 27, "at 17° from the normal to the ab plane": 49}, "hole_density_of_states_mass_mₑ": 9.7, "effective_density_of_valence_states_at_300_K_per_cm3": 7.6e+20, "valence_top_at": "Γ", "distance_to_the_next_valence_band_eV": 0.0}, "structure": {"cell": {"a": 5.17, "b": 12.662, "c": 12.691, "alpha": 117.52, "beta": 91.52, "gamma": 92.26}, "sites": [["Al", "2i", 0.2061, 0.378, 0.3579], ["Al", "2i", 0.2078, 0.4206, 0.8426], ["Al", "2i", 0.2171, 0.8674, 0.0143], ["P", "2i", 0.2692, 0.478, 0.6324], ["P", "2i", 0.296, 0.662, 0.0778], ["P", "2i", 0.2958, 0.1447, 0.1295], ["O", "2i", 0.0886, 0.5814, 0.6782], ["O", "2i", 0.1028, 0.6324, 0.1506], ["O", "2i", 0.0983, 0.1611, 0.0469], ["O", "2i", 0.2012, 0.3933, 0.5013], ["O", "2i", 0.2395, 0.4074, 0.7016], ["O", "2i", 0.2527, 0.2309, 0.2588], ["O", "2i", 0.2574, 0.5711, 0.9459], ["O", "2i", 0.2573, 0.7862, 0.0916], ["O", "2i", 0.2675, 0.018, 0.1146], ["O", "2i", 0.4325, 0.83, 0.9009], ["O", "2i", 0.43, 0.3397, 0.8758], ["O", "2i", 0.4507, 0.4724, 0.3512]], "relaxed_in": "r²SCAN", "starting_structure": "a calculated one from the Materials Project"}, "ground_state": {"method": "r²SCAN", "program": "dft", "energy_above_hull_meV_per_atom": 18, "magnetic_order": "none"}, "notes_on_the_results": {"notes": ["The remaining notes are on the crystal's structure and ground state.", "The crystal lies 18 meV per atom above another structure of this formula, a measured one (COD 9010367) in space group P3_121."]}, "run_times": {"this_property": ["r²SCAN single point with band energies, 5 runs (36 atoms, 16 k-points): from 22 s (bands at 37 k-points) to 55 s (bands at 320 k-points) on 16 vCPUs (AMD EPYC), summing to 3.5 min.", "BoltzTraP2, band interpolation and Boltzmann transport (36 atoms, 12 bands, 501 irreducible k-points): 4 s on 4 vCPUs (Intel Xeon).", "Together these used 55 vCPU-minutes."]}}